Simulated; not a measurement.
{"formula": "LiAlSi4O10", "space_group": "P2/c", "property": "electric field gradients and quadrupole couplings", "method": {"name": "r²SCAN", "program": "dft", "known_error": "In our tests on 74 crystals, 83 quadrupole couplings of various elements lay typically 10% from the measured ones, and within 25% four times in five, though small ones can be far off."}, "notes": ["The gradients are for atoms at rest. Vzz is the tensor's principal value of largest size. A coupling is the size of eQVzz/h, for the isotope's tabulated quadrupole moment Q (Stone, IAEA, INDC(NDS)-0833, 2021). A site's number counts its element's sites in the structure's order.", "The remaining notes are on the crystal's structure and ground state.", "The gap in r²SCAN is typically 20 to 30% too narrow, by our tests."], "structure": {"cell": {"a": 7.656, "b": 5.138, "c": 11.794, "beta": 113.05}, "sites": [["Li", "2e", 0, 0.2558, 0.25], ["Al", "2e", 0, 0.7561, 0.25], ["Si", "4g", 0.2891, 0.4836, 0.4981], ["Si", "4g", 0.2891, 0.0135, 0.1477], ["O", "2b", 0.5, 0.5, 0], ["O", "2f", 0.5, 0.9669, 0.25], ["O", "4g", 0.1333, 0.4657, 0.8616], ["O", "4g", 0.1348, 0.0219, 0.7075], ["O", "4g", 0.2522, 0.1927, 0.5368], ["O", "4g", 0.2688, 0.3077, 0.095]], "relaxed_in": "r²SCAN", "starting_structure": "a measured one from the Crystallography Open Database"}, "values": {"sites": {"Li": {"Vzz_1e21_V_per_m2": 0.0}, "Al": {"Vzz_1e21_V_per_m2": -1.0, "asymmetry": 0.47, "Vzz_axis": "along b", "isotope": "27Al", "quadrupole_coupling_size_MHz": 3.56, "highest_NQR_line_MHz": 1.03}, "Si1": {"Vzz_1e21_V_per_m2": -1.17, "asymmetry": 0.28}, "Si2": {"Vzz_1e21_V_per_m2": -1.28, "asymmetry": 0.22}, "O1": {"Vzz_1e21_V_per_m2": 9.96, "asymmetry": 0.03, "isotope": "17O", "quadrupole_coupling_size_MHz": 6.17, "highest_NQR_line_MHz": 1.85}, "O2": {"Vzz_1e21_V_per_m2": 9.65, "asymmetry": 0.07, "isotope": "17O", "quadrupole_coupling_size_MHz": 5.97, "highest_NQR_line_MHz": 1.79}, "O3": {"Vzz_1e21_V_per_m2": 6.59, "asymmetry": 0.29, "isotope": "17O", "quadrupole_coupling_size_MHz": 4.08, "highest_NQR_line_MHz": 1.2}, "O4": {"Vzz_1e21_V_per_m2": 6.49, "asymmetry": 0.33, "isotope": "17O", "quadrupole_coupling_size_MHz": 4.02, "highest_NQR_line_MHz": 1.18}, "O5": {"Vzz_1e21_V_per_m2": 9.2, "asymmetry": 0.21, "isotope": "17O", "quadrupole_coupling_size_MHz": 5.69, "highest_NQR_line_MHz": 1.69}, "O6": {"Vzz_1e21_V_per_m2": 9.35, "asymmetry": 0.2, "isotope": "17O", "quadrupole_coupling_size_MHz": 5.79, "highest_NQR_line_MHz": 1.72}}}, "ground_state": {"method": "r²SCAN", "program": "dft", "energy_above_hull_meV_per_atom": 4, "magnetic_order": "none"}, "notes_on_the_results": {"notes": ["By Löwdin's projections, Al's p orbital along the axis of Vzz holds 0.42 electrons, and the two across it 0.37 each on average. These counts move charge from anions to cations, so they compare only between sites with like neighbours, and to about 0.03 electron. In our tests an imbalance of under 0.2 electron followed the gradient poorly.", "At Li, Vzz is under 0.005 in size, and is counted as zero."]}, "run_times": {"this_property": ["r²SCAN single point with electric field gradients (32 atoms, 96 k-points): 10 s on 16 vCPUs (AMD EPYC).", "r²SCAN single point (32 atoms, 96 k-points): 18 s on 16 vCPUs (AMD EPYC).", "Together these used 7.5 vCPU-minutes."]}}